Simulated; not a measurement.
{"formula": "RhZrTe2", "space_group": "P2_1/c", "property": "orbital make-up of the electronic states", "method": {"name": "r²SCAN+rVV10, with Löwdin's projections of the states", "program": "our DFT code", "known_error": "In our tests on 61 crystals, our DFT code and VASP agreed within 0.05 eV on a centre and 1 point on a share nine times in ten, but another choice of orbitals often changes a share by 10 to 60% of itself, and typically moves a centre by 0.1 eV, or by 0.3 for an early metal's d and 0.7 for a metal's p."}, "notes": ["Our DFT code projects the states on free atoms' orbitals, made orthogonal by Löwdin's method, and our own script averages over energy, so counts and shares are approximate.", "A shell's centre is the mean energy of the middle 80% of its filled states, over all its element's atoms, and its marks are the means around their 10% and 90% points. Its count includes its share of the bonds, so a formally empty shell has one too.", "Energies are from the Fermi level, and states are counted down to −12 eV, or −17 for Zr 4d, Te 5s and Te 5p. A shell may have gaps between its marks, so its centre is a mean and needn't be a level. Weight in a distant band can pull a mark far out, and the centre too.", "Densities of states are of both spins, and are converged to about 5%, except beside narrow peaks and in dips. Those at the Fermi level are averaged over about 0.1 eV, so beside a steep edge they take in its tail.", "The rest of the states lies in shells that aren't named, such as most elements' outer s, or in no orbital, as between the atoms. Most metals' empty p shells aren't projected on, so their neighbours' counts and shares take in part of that weight.", "These states are calculated without spin–orbit coupling, which would split Te 5p."], "values": {"filled_shells": {"Rh 4d": {"electrons_per_atom": 8.3, "centre_eV": -2.68, "lower_mark_eV": -4.6, "upper_mark_eV": -0.6}, "Zr 4d": {"electrons_per_atom": 3.0, "centre_eV": -2.5, "lower_mark_eV": null, "upper_mark_eV": -0.5}, "Te 5s": {"electrons_per_atom": 1.8, "centre_eV": -11.44, "lower_mark_eV": -12.1, "upper_mark_eV": -7.2}, "Te 5p": {"electrons_per_atom": 4.2, "centre_eV": -3.08, "lower_mark_eV": -5.0, "upper_mark_eV": -0.7}}, "states_at_the_fermi_level_per_eV_per_atom": 0.69, "mean_states_per_eV_per_atom_in_ranges_from_the_fermi_level": {"−1.5 to 0 eV": 0.82, "−0.3 to 0 eV": 0.82, "0 to 0.3 eV": 0.64, "0 to 1.5 eV": 0.45}, "shares_at_the_fermi_level_percent": {"Rh 4d": 40, "Te 5p": 36, "Zr 4d": 19, "Te 5s": 1, "the rest": 4}, "states_at_the_fermi_level_per_eV_per_atom_of_its_element": {"Rh 4d": 1.1, "Zr 4d": 0.52, "Te 5s": 0.016, "Te 5p": 0.49}}, "structure": {"cell": {"a": 8.284, "b": 6.696, "c": 8.349, "beta": 118.35}, "sites": [["Rh", "4e", 0.1172, 0.1564, 0.0676], ["Zr", "4e", 0.0194, 0.5275, 0.8105], ["Te", "4e", 0.232, 0.7405, 0.656], ["Te", "4e", 0.3293, 0.2404, 0.9175]], "relaxed_in": "r²SCAN+rVV10", "starting_structure": "a calculated one from the Alexandria database"}, "ground_state": {"method": "r²SCAN+rVV10", "program": "our DFT code", "energy_above_hull_meV_per_atom": 70, "magnetic_order": "none"}, "notes_on_the_results": {"notes": ["Part of Zr 4d lies far down, among the s bands, which pull its lower mark down to −6.6 eV, so that isn't given as a value.", "Within 1.5 eV of the Fermi level the density of states, per eV and atom and averaged over about 0.1 eV, is highest (1.08) at −0.75 eV. Within 1.5 eV of the Fermi level it is lowest (0.19) at +0.70 eV."]}, "run_times": {"this_property": ["Our DFT code, r²SCAN+rVV10 single point with density of states (16 atoms, 150 k-points, 810-point k-mesh for the density of states): 2.7 min on 16 vCPUs (Intel Xeon)."]}}